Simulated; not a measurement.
{"formula": "Ca(SCN)2", "space_group": "C2/c", "property": "point defect", "of": {"defect": "Si on N's site"}, "method": {"name": "HSE06 supercell at one k-point, with the atoms held where r²SCAN left them after a search in PBEsol, and corrected for its size", "program": "VASP 6.6.1, with our DFT code for the band gap and the permittivities, and pydefect 0.10.1 for the correction", "known_error": "Only two deep acceptors' levels were checked, which were 0.06 and 0.13 eV deeper than measured; it binds localised holes less deeply than our study in r²SCAN, by up to 2 eV in the widest gaps."}, "notes": ["Charges from +3 to −1 were calculated, in a supercell of 56 atoms whose images lie 10.1 Å apart. There, at one mean-value k-point, away from Γ, VASP relaxed 16 defect structures with PBEsol, and then, with r²SCAN, the best at each charge that the defect held. A relaxation stops, often at its first step in the second functional, once it is predicted to gain under 4 meV more in the first or 8 meV in the second, and that gain is counted. One that runs out of steps may have up to 50 meV left. The size correction (after Kumagai and Oba) uses a static permittivity of 5.7 to 8.6 by axis.", "VASP then ran HSE06 on six of the defect's structures and on the perfect cell, with the atoms held. Those are the states that were stable in r²SCAN or might become so, and the hybrid hasn't tested any other charge. The valence-band top is the perfect cell's highest level, moved by r²SCAN's step from its k-point to the true top, and the gap of 4.6 eV is HSE06's by our DFT code.", "Only the nearest neighbours are listed, so longer bonds may be left out.", "The remaining notes are on the crystal's structure and ground state.", "The gap in r²SCAN is typically 20 to 30% too narrow, by our tests."], "caution": "Some of these results are doubtful; see the notes after them.", "structure": {"cell": {"a": 9.754, "b": 6.404, "c": 7.761, "beta": 90.29}, "sites": [["Ca", "4e", 0, 0.0883, 0.25], ["C", "8f", 0.1162, 0.3599, 0.8979], ["N", "8f", 0.0566, 0.2128, 0.95], ["S", "8f", 0.2006, 0.4426, 0.3233]], "relaxed_in": "r²SCAN", "starting_structure": "a measured one from the Crystallography Open Database"}, "values": {"host_band_gap_eV": 4.6, "stable_charges": [3, 2, 1, 0, -1], "transition_levels": [{"charges": "+3/+2", "above_valence_band_eV": 0.77, "below_conduction_band_eV": 3.83}, {"charges": "+2/+1", "above_valence_band_eV": 1.15, "below_conduction_band_eV": 3.45}, {"charges": "+1/0", "above_valence_band_eV": 1.87, "below_conduction_band_eV": 2.73}, {"charges": "0/-1", "above_valence_band_eV": 2.64, "below_conduction_band_eV": 1.96}]}, "ground_state": {"method": "r²SCAN", "program": "our DFT code", "energy_above_hull_meV_per_atom": 193, "magnetic_order": "none"}, "notes_on_the_results": {"notes": ["As the Fermi level rises through the gap, the defect's charge goes from +3 to +2, then +1, then 0, then −1. (+3/+2) lies 0.77 eV above the valence-band top and 3.83 eV below the conduction-band bottom. (+2/+1) lies 1.15 eV above the valence-band top and 3.45 eV below the conduction-band bottom. (+1/0) lies 1.87 eV above the valence-band top and 2.73 eV below the conduction-band bottom. (0/−1) lies 2.64 eV above the valence-band top and 1.96 eV below the conduction-band bottom.", "Counting from the valence-band top, the study from r²SCAN's energies, in the same gap, has (+3/+2) at 0.69 eV; (+2/+1) at 0.75 eV; (+1/0) unsettled at 1.41 eV; (0/−1) at 2.90 eV. That study's energy at a charge of 0 isn't plain r²SCAN's, whose self-interaction tends to spread a carrier. The trapped hole's energy is taken from its orbital, as calculated in the same structure without that carrier.", "At a charge of −1, it has 1 C at 1.65 Å, where N had 1 C at 1.18 Å, and lies 0.3 Å off the site, and one S atom has moved 0.7 Å away from the defect's site. At a charge of 0, with one unpaired electron and 65% of the atoms' spin on one Si and one S, it has 1 C at 1.68 Å, where N had 1 C at 1.18 Å, and lies 0.4 Å off the site, and one S atom has moved 0.8 Å away from the defect's site. At a charge of +1, it has 1 C at 1.73 Å, where N had 1 C at 1.18 Å, and lies 0.9 Å off the site. At a charge of +2, with one unpaired electron and 74% of the atoms' spin on one C and one S, it has 1 C at 1.85 Å and 1 S at 2.25 Å, where N had 1 C at 1.18 Å, and lies 1.6 Å off the site, and one S atom has moved 2.2 Å towards the defect's site. At a charge of +3, it has 1 C at 1.94 Å and 2 S at 2.26 to 2.30 Å, where N had 1 C at 1.18 Å, and lies 1.7 Å off the site, and one S atom has moved 2.2 Å towards the defect's site.", "At a charge of +3, HSE06 leaves a force of 1.1 eV/Å, net of any in the perfect cell, on an atom, so that state might gain up to some tenths of an eV by relaxing. With self-interaction taken out, the study in r²SCAN traps a hole 2.90 eV from the valence-band top, at a charge of 0. Methods can differ by half an eV or more on such a carrier, even on one structure.", "HSE06 often makes so wide a gap too narrow, by a few tenths of an eV or, in the widest, by over 2 eV, so levels may lie further from one edge or both than is given, and one just inside the true gap may be missed."]}, "run_times": {"this_property": ["Our DFT code, r²SCAN single point (14 atoms, 48 k-points): 9 s on 4 vCPUs (Intel Xeon Platinum 8488C).", "Our DFT code, HSE06 single point with band energies (14 atoms, 24 k-points, bands at 7 k-points): 73 s on 16 vCPUs (AMD EPYC).", "Our DFT code, r²SCAN single point with band energies (14 atoms, 75 k-points, bands at 4 k-points): 12 s on 4 vCPUs (AMD EPYC).", "Our DFT code, r²SCAN DFPT Γ-point phonons, permittivity and Born charges with their ground state (14 atoms, 48 k-points, further k-points of its own for the field's response): 26 s on 16 vCPUs (AMD EPYC).", "pydefect, finite-size charge corrections, 26 runs: 2 to 4 s each on 4 vCPUs, summing to 73 s.", "Its runs, timed or not, include those on the perfect crystal, and the semilocal search for the defect's structures."]}}